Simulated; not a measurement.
{"formula": "BaErCuS3", "space_group": "Cmcm", "property": "quasiparticle band gap", "method": {"name": "G₀W₀ from r²SCAN with our DFT code's correction for the incomplete basis, without phonons or spin–orbit coupling", "program": "Our DFT code, with the basis correction from", "known_error": "In our tests on 40 compounds of Cu, G₀W₀ from r²SCAN with the basis correction and the self-energy's diagonal alone missed 26 measured band gaps by 0.3 eV on average (by 14% in the median) and by 0.8 at worst, and was too wide in 6 and too narrow in 20. It lay from 0.19 eV below to 0.78 eV above the 14 measured optical gaps, which excitons can lower, and differed from them by 7% in the median. Spin–orbit coupling was included in those tests."}, "notes": ["Excitons absorb light below this gap: by some tens of meV in a covalent semiconductor, by up to several tenths of an eV in an oxide, and by 1 to 4 eV where molecular ions or separate groups, such as NO₂⁻ or VO₄³⁻, hold them.", "Coordinates of k are in the reciprocal axes of the conventional cell.", "The remaining notes are on the crystal's structure and ground state.", "Er is calculated as trivalent, with its 4f electrons held in the core, so their moment and levels are left out. Its PAW file is pslibrary's, regenerated with an added f projector that was set by agreement with VASP."], "caution": "The crystal's structure or ground state is in some doubt; see the notes after the results.", "values": {"band_gap_eV": 2.45, "gap_type": "indirect", "valence_top_at": "Γ", "conduction_bottom_at": "zone-boundary point k = (0, 1, 0)", "least_direct_gap_eV": 2.64, "least_direct_gap_at": "zone-boundary point k = (0, 1, 0)", "numerical_error_eV": 0.25, "quasiparticle_weight_at_valence_top": 0.73, "quasiparticle_weight_at_conduction_bottom": 0.8, "gap_between_the_same_states_in_r²SCAN_eV": 1.39, "gap_between_the_same_states_with_bare_exchange_eV": 9.6}, "structure": {"cell": {"a": 3.984, "b": 13.522, "c": 10.139}, "sites": [["Ba", "4c", 0, 0.256, 0.25], ["Er", "4a", 0, 0, 0], ["Cu", "4c", 0, 0.5322, 0.25], ["S", "4c", 0, 0.9351, 0.25], ["S", "8f", 0, 0.3696, 0.562]], "relaxed_in": "r²SCAN", "starting_structure": "a calculated one from the Materials Project"}, "ground_state": {"method": "r²SCAN", "program": "our DFT code", "energy_above_hull_meV_per_atom": 0, "band_gap_eV": 1.39, "magnetic_order_without_4f_moments": "none"}, "notes_on_the_results": {"notes": ["On 48 k-points, with the screening and the empty bands cut off at 100 eV, G₀W₀'s gap is an unconverged 1.99 eV between the final edge states. Extrapolating the mesh, from 24 and 48 points, changes that by +0.01 eV. Our DFT code's own correction for the incomplete basis, taken from two further runs on that finer mesh, one without it and one with it and with the program's own choice of bands and screening cutoff, changes it by +0.46 eV. The numerical error is about ±0.25 eV, mostly from the basis. The basis's share of that error isn't measured for this crystal, but is taken as 40% of the correction, and at least 0.25 eV.", "The compact d levels of Cu converge very slowly with the basis in GW, so where they form a band edge, the gap rests on our DFT code's correction for that basis, and may be off by a few tenths of an eV.", "The 4f electrons of Er are held in the core, so this is the gap between the other bands, and any 4f level inside it is missed.", "As is usual, this G₀W₀ takes only the self-energy's diagonal, and linearises the quasiparticle equation. The weights Z are from the runs without the basis correction.", "Our DFT code gives the quasiparticle levels and their correction for the basis, and our own scripts extrapolate them in k-points and interpolate them onto a denser mesh of k-points.", "The remaining notes are on the crystal's structure and ground state.", "Learned potentials relaxed some other structures of this formula and put them higher, and DFT didn't calculate them, so one may still be lower."]}, "run_times": {"this_property": ["Our DFT code, G₀W₀@r²SCAN quasiparticle energies with their ground state, 2 runs (12 atoms, 678 bands, 100 eV screening cutoff): 29 s (24 k-points) and 37 s (48 k-points) on 16 vCPUs.", "Our DFT code, r²SCAN single point with band energies (12 atoms, 48 k-points, bands at 11 k-points): 11 s on 4 vCPUs (Intel Xeon).", "Our DFT code, G₀W₀@r²SCAN quasiparticle energies without the basis correction, with their ground state (12 atoms, 48 k-points, 678 bands, 100 eV screening cutoff): 2.7 min on 4 vCPUs (Intel Xeon).", "Our DFT code, G₀W₀@r²SCAN quasiparticle energies with the basis correction, with their ground state (12 atoms, 48 k-points, 398 bands, 100 eV screening cutoff): 2.6 min on 4 vCPUs (Intel Xeon).", "Together these used 40 vCPU-minutes."]}}